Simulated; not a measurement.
{"formula": "K2SrPaSe4", "space_group": "P2/m", "property": "effective masses", "method": {"name": "r²SCAN+rVV10 without spin–orbit coupling or phonons, as the bare bands' conductivity masses, averaged over each edge's carriers at 300 K", "program": "The DFT code and BoltzTraP2 26.3.1"}, "notes": ["A carrier's mass is the harmonic mean over directions.", "The distance to the next band is the least at one k-point, among the states within 0.1 eV of the edge.", "The moments are held in their order, which a real crystal may have lost at 300 K. Another order, even of nearly the same energy, can halve or double a heavy mass.", "Values are capped at 50 mₑ. A heavier mass is only rough, and the interpolation's noise can make it far too light.", "In reality an actinide's 5f bands are much changed by spin–orbit coupling and by correlation, which are left out, so the figures for any edge that is made of them are only a rough guide.", "The remaining notes are on the crystal's structure and ground state.", "Few compounds of Pa have been made, so a missing competing phase is likelier than usual.", "A partly filled 5f shell has several states in r²SCAN, and a calculation can end in one that is up to 0.1 eV per atom above the lowest, with another gap and another ranking of the magnetic orders.", "r²SCAN puts the filled 5f levels of protactinium too high and the empty ones too low, so the real gap may be much wider than r²SCAN's.", "With spin–orbit coupling a gap in r²SCAN+rVV10 is usually too narrow, so it needn't be nearer the real one than the gap without.", "r²SCAN+rVV10 can choose the wrong magnetic order, or give one to a crystal that really has none."], "caution": "Some of these results are doubtful; see the notes after them.", "values": {"electron_mass_mₑ": 6.3, "electron_masses_by_direction_mₑ": {"along b": 2.6, "at 17° from [101]": 14, "at 14° from [10−1]": 44}, "electron_density_of_states_mass_mₑ": 6.3, "effective_density_of_conduction_states_at_300_K_per_cm3": 4e+20, "distance_to_the_next_conduction_band_of_its_spin_eV": 0.1, "hole_mass_mₑ": "over 50", "hole_masses_by_direction_mₑ": {"along b": "over 50", "at 2° from c": "over 50", "at 2° from the normal to the bc plane": "over 50"}, "hole_density_of_states_mass_mₑ": 24, "effective_density_of_valence_states_at_300_K_per_cm3": 3e+21, "distance_to_the_next_valence_band_of_its_spin_eV": 1.47}, "structure": {"cell": {"a": 7.577, "b": 4.361, "c": 7.93, "beta": 108.33}, "sites": [["K", "1a", 0, 0, 0], ["K", "1e", 0.5, 0.5, 0], ["Sr", "1f", 0, 0.5, 0.5], ["Pa", "1g", 0.5, 0, 0.5], ["Se", "2m", 0.2616, 0, 0.7143], ["Se", "2n", 0.28, 0.5, 0.2888]], "relaxed_in": "r²SCAN+rVV10", "starting_structure": "a calculated one from the Alexandria database"}, "ground_state": {"method": "r²SCAN+rVV10", "program": "dft", "energy_above_hull_meV_per_atom": 9, "magnetic_order": "antiferromagnetic"}, "notes_on_the_results": {"notes": ["Holes: 380 mₑ along b, 1100 at 2° from c and 3100 at 2° from the normal to the bc plane, with a harmonic mean of 770. Their density-of-states mass, with all bands and valleys, is 24.5 mₑ. At the edge's own wavevector, the next band of its spin lies 1.71 eV lower. Among the states within 0.1 eV of the edge, that vertical distance falls to about 1.47 eV.", "The gap of these bands, 0.86 eV, is well under HSE06's, 2.29, so their edges may be other states than the real ones, or have other shapes.", "The magnetic cell is twice as large as the crystal's primitive cell. That folds the bands, so the next band can be the same one, brought from another wavevector.", "The remaining notes are on the crystal's structure and ground state.", "The ground state's moments on protactinium are the spins alone, without the orbital moments that spin–orbit coupling brings. The real moments on protactinium, and their order, may be quite different, or they may vanish."], "on_the_method": {"known_error": "We have no test on magnets or on bands as narrow as its electrons' and holes', whose masses depend strongly on the functional, and whose real carriers often hop as small polarons."}}, "run_times": {"this_property": ["r²SCAN+rVV10 single point with band energies, 5 runs (16 atoms, 72 k-points, spin-polarised): from 72 s (bands at 40 k-points) to 3.8 min (bands at 320 k-points) on 16 vCPUs (Intel Xeon), summing to 14 min.", "BoltzTraP2, band interpolation and Boltzmann transport (16 atoms, 12 bands, 348 irreducible k-points): 5 s on 4 vCPUs (Intel Xeon).", "Together these used 3.6 vCPU-hours."]}}